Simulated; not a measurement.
{"molecule": "Mg(NH2)(OtBu)", "what": "The cross section and rate for the ionisation of amido(tert-butoxo)magnesium by electrons, with its polarisability, in the gas", "formula": "C4H11MgNO", "ligands": {"NH2": "amido", "OtBu": "tert-butoxo"}, "about": "Each species is calculated as one molecule in vacuum, in its lowest form found. Molecules are chosen to fill series, and some have never been made.", "series": ["The ions of M(NH2)(OtBu), in the gas", "The ions of Mg(OtBu)X, in the gas", "The ions of Mg(NH2)X, in the gas"], "method": {"structure": "The lowest form found of the neutral, a singlet, from starts that the learned potential OrbMol-v2 proposed. It was relaxed in ωB97X-D3(BJ), in PySCF.", "cross_section": "The binary-encounter-Bethe (BEB) model of Kim and Rudd (Phys. Rev. A 50, 3954), a formula with no fitted constant, on the binding and kinetic energies of Hartree–Fock orbitals from PySCF 2.15.1. Those are in def2-TZVP. The level with the largest share (95%) of the orbital that ωB97X-D3(BJ)'s ion lacks is moved to ωB97M-V's vertical ionisation energy, as is any that lies above that, and the others keep Hartree–Fock's energies, which are often too deep. The rates depend strongly on those levels, so they're rougher than the peak. It's the total over all the ions that a collision gives, but leaves out excitation followed by autoionisation. Orbitals of like energies are listed together. Atoms beyond Ne have that basis uncontracted, and SBKJC core potentials, after Huo and Kim (Chem. Phys. Lett. 319, 576). Ionisation from those cores is left out.", "on_G₀W₀'s_levels": "The same sum, on ωB97X-D3(BJ)'s orbitals in that basis, with their binding energies from PySCF's G₀W₀ (density-fitted, by analytic continuation), and with no level moved. Each estimates a band of the photoelectron spectrum, without spin–orbit coupling, though beyond about 20 eV a real band often breaks up into satellites. Levels that DFT puts deeper than 40 eV only keep DFT's energies, and are marked so. A level's make-up is Löwdin's, in the free atoms' orbitals.", "dipole_and_polarisability": "ωB97M-V without its VV10 term, in PySCF, with all electrons in x2c-TZVPPall and diffuse functions. The polarisability is the electronic part alone, from the dipole in small static fields."}, "checks_against_measurements": ["On 13 measured peak cross sections of main-group molecules (etchants, CO2 and halides of Si, Ga, Ge and Sn), BEB on Hartree–Fock's levels is off by a mean of 1.54 Å² (20.6%), and it misses the limits that were set beforehand (20% in values, 50% in their differences, and 85% of those with the right sign). Its mean signed error is -9.8%, and its largest is 3.71 Å². Its differences between related molecules are 38% off, and 10 of the 11 that are clearly not zero have the right sign. On those 13, BEB on G₀W₀'s levels is off by 22.7%, and misses the limits too. On 7 more (alcohols, oxides of nitrogen and C2H2), which are too few to judge, the two are off by 12.5% and 20.6%, or 16.1% and 19.5% with a rough value for SiMe4.", "The rates, and the cross sections away from the peak, aren't checked.", "On 240 measured photoelectron bands up to 20 eV, of 50 small closed-shell molecules with no metal (matched in order), G₀W₀ is off by a mean of 0.24 eV (1.6%) and at most 1.0 eV, which passes the limit of 3% that was set beforehand. On 58 measured first bands of closed shells, many with heavy atoms, G₀W₀ is off by a mean of 0.15 eV (1.3%) and at most 0.5 eV, which passes the limit of 3% that was set beforehand. Radicals' aren't checked.", "On 16 measured polarisabilities (of hydrides, halides, three metallocenes and OsO4), ωB97M-V is off by a mean of 0.31 Å³ (3.6%), which passes the limit of 6% that was set beforehand, as do its trends. It had no case like this one, so this counts as unchecked."], "vertical_ionisation_energy_eV": {"ωB97M-V": 8.88, "PBE0-D3(BJ)": 8.35, "r²SCAN-D4": 8.03, "B2GP-PLYP-D3(BJ)": 8.82, "CCSD(T)": 8.89}, "Hartree–Fock_orbitals_[binding_eV,kinetic_eV,electrons]": [[9.6, 37.0, 2, "moved to the ionisation energy"], [10.7, 51.1, 4], [13.0, 36.1, 4], [13.3, 38.3, 2], [13.6, 28.3, 2], [13.9, 37.5, 2], [14.6, 28.3, 4], [16.1, 34.2, 2], [16.3, 29.5, 4], [16.7, 33.6, 2], [20.0, 42.6, 2], [25.0, 34.7, 4], [28.0, 41.9, 2], [28.8, 48.6, 2], [34.8, 66.6, 2], [305.2, 435.9, 8], [421.4, 601.9, 2], [557.4, 794.4, 2]], "BEB_cross_section_Å²": {"10 eV": 0.18, "12 eV": 0.721, "15 eV": 2.21, "20 eV": 6.02, "30 eV": 11.6, "50 eV": 16.3, "70 eV": 17.4, "100 eV": 17.0, "200 eV": 13.5, "500 eV": 7.97, "1000 eV": 4.83}, "its_peak": {"eV": 76, "Å²": 17.4}, "BEB_rate_coefficient_for_Maxwellian_electrons_m³_per_s": {"kT = 2 eV": {"value": 4.2e-16, "with_the_methods'_highest_and_lowest_ionisation_energies": [4.2e-16, 5.9e-16]}, "kT = 3 eV": {"value": 3.3e-15, "with_the_methods'_highest_and_lowest_ionisation_energies": [3.3e-15, 4e-15]}, "kT = 5 eV": {"value": 2.2e-14, "with_the_methods'_highest_and_lowest_ionisation_energies": [2.2e-14, 2.4e-14]}, "kT = 10 eV": {"value": 1.2e-13, "with_the_methods'_highest_and_lowest_ionisation_energies": [1.2e-13, 1.2e-13]}}, "on_G₀W₀'s_levels": {"G₀W₀_levels_[binding_eV,kinetic_eV,electrons,make-up]": [[9.0, 38.2, 2, "96% N 2p"], [9.5, 54.2, 4, "68% O 2p, 21% C 2p"], [12.1, 35.7, 4, "57% C 2p, 28% H 1s"], [12.4, 39.4, 2, "70% N 2p"], [12.9, 29.0, 2, "56% C 2p, 42% H 1s"], [13.1, 38.7, 2, "39% C 2p, 23% O 2p"], [13.7, 28.3, 4, "58% C 2p, 34% H 1s"], [15.1, 28.9, 4, "64% C 2p, 23% H 1s"], [15.4, 35.0, 2, "65% N 2p, 33% H 1s"], [15.5, 34.1, 2, "51% C 2p, 20% O 2p"], [18.0, 44.1, 2, "24% C 2p, 22% C 2s"], [22.1, 35.5, 4, "47% C 2s, 33% H 1s"], [24.3, 44.1, 2, "48% C 2s"], [25.1, 49.4, 2, "63% N 2s, 32% H 1s"], [29.4, 65.6, 2, "59% O 2s, 21% C 2s"], [279.3, 435.5, 8, "99% C 1s", "DFT's"], [390.3, 601.5, 2, "100% N 1s", "DFT's"], [521.1, 793.8, 2, "100% O 1s", "DFT's"]], "BEB_cross_section_Å²": {"10 eV": 0.257, "12 eV": 1.01, "15 eV": 3.09, "20 eV": 7.55, "30 eV": 13.7, "50 eV": 18.6, "70 eV": 19.6, "100 eV": 19.0, "200 eV": 15.0, "500 eV": 8.76, "1000 eV": 5.3}, "its_peak": {"eV": 72, "Å²": 19.6}, "BEB_rate_coefficient_for_Maxwellian_electrons_m³_per_s": {"kT = 2 eV": 5.8e-16, "kT = 3 eV": 4.4e-15, "kT = 5 eV": 2.8e-14, "kT = 10 eV": 1.4e-13}, "agreement": "Its first level, at 8.96 eV, is 1% above ωB97M-V's vertical ionisation energy. Its peak is 13% above that on Hartree–Fock's levels, and its rate at kT = 3 eV is 34% above theirs."}, "in_ωB97M-V": {"dipole_moment_D": 0.47, "mean_polarisability_Å³": 13.0}, "atoms_in_ωB97X-D3(BJ)_Å": "Mg 0.000 0.000 0.000; N 1.398 1.265 -0.029; H 2.326 1.126 -0.402; H 1.361 2.209 0.329; C -2.078 -3.154 1.140; C -2.367 -2.100 0.062; C -3.667 -1.355 0.396; C -2.490 -2.775 -1.311; O -1.313 -1.182 0.027; H -2.886 -3.902 1.205; H -1.973 -2.669 2.123; H -1.137 -3.678 0.911; H -3.576 -0.856 1.374; H -4.531 -2.039 0.435; H -3.868 -0.586 -0.368; H -3.312 -3.509 -1.332; H -1.552 -3.297 -1.560; H -2.681 -2.017 -2.088", "run_times": ["ωB97X-D3(BJ) relaxations of a neutral species, with its vibrations, and its single points in four functionals and with spin–orbit coupling, and its ions at that structure, its Hartree–Fock orbitals and its dipole in small fields, in PySCF (18 atoms): 538 s on 8 vCPUs (AMD EPYC).", "ωB97X-D3(BJ) single points of a neutral and its cation, with the neutral's Hartree–Fock orbitals and G0W0 levels, in PySCF (18 atoms): 70 s on 8 vCPUs (AMD EPYC)."]}